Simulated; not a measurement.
{"formula": "Cu2BeSiSe4", "space_group": "I-42m", "property": "point defect", "of": {"defect": "P on Si's site"}, "method": {"name": "r²SCAN supercell at one k-point, searched from several starting structures in PBEsol, corrected for its size, and set against HSE06's band edges", "program": "VASP 6.6.1, with our DFT code for the band edges and the permittivity, and pydefect 0.10.1 for the correction"}, "notes": ["Charges from +1 to −1 were calculated, in a supercell of 48 atoms whose images lie 10.1 Å apart. There, at one mean-value k-point, away from Γ, VASP relaxed eleven defect structures with PBEsol, and then, with r²SCAN, the best at each charge that the defect held. A relaxation stops, often at its first step in the second functional, once it is predicted to gain under 4 meV more in the first or 8 meV in the second, and that gain is counted. One that runs out of steps may have up to 50 meV left. The size correction (after Kumagai and Oba) uses a static permittivity of 9.5 to 10.0 by axis.", "Only the nearest neighbours are listed, so longer bonds may be left out.", "The remaining notes are on the crystal's structure and ground state.", "Another structure of this formula, one from our own calculations in space group I-4, lies 34 meV per atom below the crystal.", "r²SCAN puts Cu's and Ag's filled d levels too high, so such a compound's gap is typically 0.6 to 1.1 eV too narrow, and can close."], "caution": "Some of these results are doubtful; see the notes after them.", "values": {"host_band_gap_eV": 1.7, "stable_charges": [1, 0, -1], "transition_levels": [{"charges": "+1/0", "above_valence_band_eV": 0.62, "below_conduction_band_eV": 1.08}, {"charges": "0/-1", "above_valence_band_eV": 0.97, "below_conduction_band_eV": 0.73}], "formation_energy_with_fermi_level_at_valence_band_top_eV": {"+1": 1.48, "0": 2.1, "-1": 3.07}, "formation_energy_with_fermi_level_in_mid_gap_eV": 2.1, "growth_for_these_energies": {"favours_the_defect": "most", "chemical_potentials_from_elements_at_0_K_eV": {"P": -0.33, "Si": -0.33}, "in_equilibrium_with": ["the phases into which the crystal would decompose, in its place", "solid Cu₄Si from our own calculations", "solid Cu₃SiSe₄ from OQMD", "solid SiSe₂ (structure by analogy)", "solid Cu₂P from Alexandria"]}, "unpaired_electrons": {"+1": 0, "0": 1, "-1": 0}, "capture_of_a_carrier": {"charge_before": -1, "captures": "hole", "zero_phonon_line_eV": 0.97, "relaxation_energy_eV": 0.22, "mean_phonon_energy_meV": 27, "huang_rhys_factor": 7.9, "classical_barrier_to_nonradiative_capture_eV": 0.66, "emission_peak_if_radiative_eV": 0.76, "emission_width_at_300_K_eV": 0.26}}, "structure": {"cell": {"a": 5.312, "c": 11.176}, "sites": [["Cu", "4d", 0, 0.5, 0.25], ["Be", "2a", 0, 0, 0], ["Si", "2b", 0, 0, 0.5], ["Se", "8i", 0.247, 0.247, 0.1187]], "relaxed_in": "r²SCAN", "starting_structure": "a calculated one, made by putting other elements into a structure from the Materials Project or the Crystallography Open Database and relaxing it with the learned potential PET-OMat"}, "ground_state": {"method": "r²SCAN", "program": "our DFT code", "energy_above_hull_meV_per_atom": 37, "magnetic_order": "none"}, "notes_on_the_results": {"notes": ["Aligned by the mean electrostatic potential, HSE06's valence-band top lies 0.59 eV below r²SCAN's, and its conduction-band bottom 0.11 eV above r²SCAN's, whose gap is 1.00 eV with the supercell's settings. Unless it is said below, a deep level stays put while those edges move, so its depth changes by that edge's shift.", "At a charge of +1, it has 4 Se at 2.32 Å, where Si had 4 Se at 2.32 Å. At a charge of 0, with one unpaired electron and 66% of the atoms' spin on four Se and one P, it has 4 Se at 2.41 Å, where Si had 4 Se at 2.32 Å. At a charge of −1, it has 4 Se at 2.45 to 2.56 Å, where Si had 4 Se at 2.32 Å.", "These energies put the crystal 37 meV per atom above its competing phases of other formulas, so it is taken as level with them, which narrows the chemical potentials' range or fixes them.", "At a charge of −1 the defect can capture a hole from the valence-band top, which frees 0.97 eV. The atoms then move, by 4.1 amu^½ Å in mass-weighted distance, and give 0.22 eV to phonons, so the emission peaks at 0.76 eV. Of that relaxation, 0.04 eV is the correction for the cell's size, mostly for the ions' polarisation beyond it. The motion and its forces are only those within the cell. By the forces that set off that motion, the phonons' mean energy is 27 meV, and so the Huang–Rhys factor is 7.9. That makes the band 0.18 eV wide at half its height in the cold, and 0.26 eV at 300 K. The two states' parabolas cross 0.66 eV up, which is the classical barrier to capture without light. Any error in HSE06's gap passes into these energies. Stiff modes rule the phonons' mean energy, so the Huang–Rhys factor is a lower bound. In our tests in GaN, this method's emission peaks were 0.15 to 0.9 eV too low."], "on_the_method": {"known_error": "Twenty donors' levels were 0.15 eV from measured ones on average, but the seven deeper than 0.1 eV were 0.4 off and the worst 1.4; formation energies were 0.5 eV off for Schottky and Frenkel pairs, nearly all in halides, and a like calculation of neutral oxygen vacancies was 0.8 eV off."}}, "run_times": {"this_property": ["Our DFT code, r²SCAN single point (8 atoms, 75 k-points): 9 s on 4 vCPUs (AMD EPYC).", "Our DFT code, HSE06 single point with band energies (8 atoms, 5×5×5 k-mesh, bands at 5 k-points): 1.8 min on 16 vCPUs (AMD EPYC).", "Our DFT code, r²SCAN single point with band energies (8 atoms, 147 k-points, bands at 4 k-points): 9 s on 4 vCPUs (AMD EPYC).", "Our DFT code, r²SCAN DFPT Γ-point phonons, permittivity and Born charges with their ground state (8 atoms, 147 k-points, 9×9×9 k-mesh for the density and further k-points of its own for the field's response): 55 s on 16 vCPUs (AMD EPYC).", "pydefect, finite-size charge corrections, 11 runs: 2 to 3 s each on 4 vCPUs, summing to 23 s.", "Its runs, timed or not, include those on the perfect crystal, and any on an element, but not those behind its hull of competing phases."]}}